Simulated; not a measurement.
{"formula": "Ba2Pt2Sn", "space_group": "C2/c", "property": "relaxed structure and formation energy", "method": {"name": "r²SCAN", "program": "our DFT code", "known_error": "On alloys and other crystals with few anions or none in our tests, it missed measured formation enthalpies by 0.05 eV per atom and volumes by 1.5% on average. Its competing phases and elements may have used any of our builds. Put on one zero, their energies agreed within 0.13 meV per atom in nine of ten, but about one magnetic run in fifty ended in another state."}, "notes": ["A learned potential took the relaxation's first steps, and DFT finished it. No distortion of lower symmetry was looked for, except any that an order of spins or orbitals brings, so the crystal may be unstable against one.", "The values with spin–orbit coupling rest on a further run, with no atom moved. All the others leave it out. In our tests on six compounds, our DFT code and VASP differed by 0.01 eV per atom on average in the coupling's effect on the formation energy.", "The hull is built from a list of measured and predicted phases of these elements, in the same method. Most of those were relaxed by a learned potential and then loosely by DFT, which in a few left the potential's cell as it was.", "In our tests the cohesive energies of 22 transition metals missed by 0.4 eV per atom on average, and a compound carries its elements' errors in proportion.", "The states at the Fermi level are averaged over about 0.1 eV.", "The formation energy is relative to bcc Ba, fcc Pt and grey Sn.", "Our list of phases has no other structure of this formula, so none was compared.", "r²SCAN puts grey tin, the reference for Sn, about 0.1 eV per atom too far below white tin, the metal (against the real difference in Mehl et al., arXiv:2010.07168). So a metal's formation energy can be about 0.1 eV too high for each Sn atom, as our fit to measured intermetallics also finds, with a wide scatter. That changes its energy above the hull only where elemental Sn is a competing phase."], "values": {"formation_energy_eV_per_atom": -0.886, "energy_above_hull_meV_per_atom": 49, "cohesive_energy_eV_per_atom": 4.62, "band_gap_eV": 0.0, "states_at_fermi_level_per_eV_per_atom": 0.63, "unenhanced_sommerfeld_coefficient_mJ_per_K2_per_mol_of_atoms": 1.49, "density_g_per_cm3": 9.46, "volume_Å3_per_atom": 27.52, "magnetic_order": "none", "formation_energy_with_spin_orbit_eV_per_atom": -0.85, "band_gap_with_spin_orbit_eV": 0.0, "states_at_fermi_level_with_spin_orbit_per_eV_per_atom": 0.61, "dimensions_of_bonding": 3, "is_polar": false, "nearest_neighbours_Å": {"Pt–Sn": 2.76, "Ba–Pt": 3.27}, "neighbours": {"Ba": "6 Pt at 3.27 to 3.41 Å, 4 Sn at 3.60 to 3.79 Å and 5 Ba (2 at 3.90, 1 at 3.91 and 2 at 4.01 Å)", "Pt": "2 Sn at 2.76 and 2.87 Å, 2 Pt at 2.78 and 3.33 Å and 6 Ba at 3.27 to 3.41 Å", "Sn": "4 Pt (2 at 2.76 and 2 at 2.87 Å) and 8 Ba at 3.60 to 3.79 Å [icosahedron]"}, "lowest_mixture_of_other_formulas": [{"formula": "BaPtSn", "space_group": "P2_13", "share_of_atoms": 0.6, "formation_energy_eV_per_atom": -0.963, "structure_is_by_analogy": true}, {"formula": "BaPt", "space_group": "P6_3/mmc", "share_of_atoms": 0.4, "formation_energy_eV_per_atom": -0.893, "structure_is_from": "the Materials Project"}], "energy_above_that_mixture_meV_per_atom": 49}, "structure": {"cell": {"a": 10.488, "b": 6.276, "c": 8.579, "beta": 102.95}, "sites": [["Ba", "8f", 0.1467, 0.1385, 0.1443], ["Pt", "8f", 0.1363, 0.3668, 0.4947], ["Sn", "4e", 0, 0.6207, 0.25]], "relaxed_in": "r²SCAN", "before_relaxation": {"source": "a calculated one from the Alexandria database", "space_group": "C2/c", "cell": {"a": 10.597, "b": 6.319, "c": 8.65, "beta": 102.87}, "sites": [["Ba", "8f", 0.1472, 0.1375, 0.145], ["Pt", "8f", 0.1367, 0.3653, 0.4963], ["Sn", "4e", 0, 0.6194, 0.25]]}}, "notes_on_the_results": {"notes": ["No lower state came from starting with parallel or opposed spins."]}, "run_times": {"relaxation_and_ground_state": ["The learned potential PET-MAD, first guess at the structure, which DFT may not use (10 atoms): 14 s on 4 vCPUs (AMD EPYC).", "Our DFT code, r²SCAN single point, 2 runs (10 atoms): 13 s (30 k-points, spin-polarised) and 13 s (128 k-points, light settings) on 4 vCPUs (AMD EPYC).", "Our DFT code, r²SCAN single point, 9 runs: from 7 s (10 atoms, 128 k-points, spin-polarised, light settings) to 14 s (20 atoms, 64 k-points, spin-polarised, light settings) on 16 vCPUs (AMD EPYC), summing to 95 s.", "Our DFT code, r²SCAN relaxation (10 atoms, 144 k-points, 6 steps): 17 s on 16 vCPUs (AMD EPYC).", "Our DFT code, r²SCAN single point with band energies (10 atoms, 192 k-points, bands at 234 k-points): 21 s on 16 vCPUs (AMD EPYC).", "Our DFT code, r²SCAN single point with density of states (10 atoms, 75 k-points, 600-point k-mesh for the density of states): 11 s on 16 vCPUs (AMD EPYC).", "Our DFT code, r²SCAN+SOC single point with density of states (10 atoms, 75 k-points, 600-point k-mesh for the density of states): 45 s on 16 vCPUs (AMD EPYC).", "Together these used 53 vCPU-minutes."]}}